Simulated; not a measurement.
{"formula": "PbO", "space_group": "Aem2", "property": "one free layer's structure and bands, and the energy to peel it off the crystal", "method": {"name": "r²SCAN+rVV10, with HSE06 for the gap that is marked so", "program": "dft", "known_error": "In our tests its exfoliation energies lay within the wide scatter of measurements for three crystals and 35% under the one measurement for a fourth, the gaps of 11 monolayers were on average a fifth narrower than tunnelling spectra give on a substrate (which itself narrows them), and the ionisation energies of three dichalcogenides were within 0.15 eV of the usual values on a substrate, so that with the narrow gaps their affinities came out 0.4 to 0.6 eV too large, while wide-gap BN's ionisation energy was 1.5 eV too small. Those tests were all without HSE06."}, "notes": ["Here k is in the reciprocal vectors of the layer's cell.", "The layer's other figures leave out spin–orbit coupling.", "The layer was relaxed with about 14 Å of vacuum between its images, keeping its symmetry, and wasn't tested for distortions or unstable vibrations. Its cell is converged to about 0.3% by its stress, with any steps made between relaxations in fixed cells.", "The space group and the ground state are the bulk crystal's, as are the sizes of the errors in the later notes, though their warnings about the method hold for the layer too.", "The remaining notes are on the crystal's structure and ground state.", "The gap in r²SCAN+rVV10 is typically 20 to 30% too narrow, by our tests.", "With spin–orbit coupling a gap in r²SCAN+rVV10 is usually too narrow, so it needn't be nearer the real one than the gap without."], "caution": "Some of these results are doubtful; see the notes after them.", "values": {"exfoliation_energy_meV_per_Å2": 22.7, "exfoliation_energy_meV_per_atom": 70, "layer_band_gap_eV": 2.93, "layer_gap_is_direct": null, "layer_least_direct_gap_eV": 2.98, "layer_least_direct_gap_at": "a point near k = (0.43, 0)", "layer_band_gap_hse06_eV": 3.48, "layer_band_gap_with_spin_orbit_eV": 2.71, "layer_ionisation_energy_eV": 5.09, "layer_electron_affinity_eV": 2.16, "layer_magnetic_order": "none", "layer_thickness_between_outermost_nuclei_Å": 2.77, "layer_strain_when_freed_percent": 0.0, "layer_spacing_in_the_crystal_Å": 6.06, "shortest_contact_between_layers_Å": 3.87}, "structure": {"free_layer": {"layer_group_in_its_standard_setting": "cm2e", "cell": {"a": 3.515, "b": 3.515, "gamma": 92.29}, "columns": ["element", "x", "y", "height_Å"], "atoms": [["Pb", 0.2602, 0.2398, -1.386], ["Pb", 0.7602, 0.7398, 1.386], ["O", 0.704, 0.796, -0.807], ["O", 0.204, 0.296, 0.807]], "relaxed_in": "r²SCAN+rVV10"}, "bulk_crystal": {"cell": {"a": 6.057, "b": 4.871, "c": 5.07}, "sites": [["Pb", "4c", 0.229, 0.25, 0], ["O", "4c", 0.1344, 0.25, 0.4441]], "relaxed_in": "r²SCAN+rVV10", "starting_structure": "a calculated one from the Open Quantum Materials Database"}}, "ground_state": {"method": "r²SCAN+rVV10", "program": "dft", "energy_above_hull_meV_per_atom": 36, "magnetic_order": "none"}, "notes_on_the_results": {"notes": ["The layer's gap comes out indirect, with its valence top at a point near k = (0.39, 0) and its conduction bottom at a point near k = (0.44, 0), but by under 0.1 eV, too little for the method to settle.", "In HSE06, by the DFT code, at the same positions and without spin–orbit coupling, the layer's gap is 3.48 eV, direct or nearly so. The crystal's gap in HSE06 is 2.56 eV.", "In the DFT code's r²SCAN+rVV10, the layer's gap is 2.71 eV with spin–orbit coupling and 2.93 eV without.", "The shortest contact between the crystal's layers is Pb–O, which may be partly a chemical bond, unlike those in the van der Waals crystals of our tests.", "The remaining notes are on the crystal's structure and ground state.", "The crystal's relaxation began in space group C2 with 4 atoms in the primitive cell, and ended within 0.03 Å of the higher symmetry of space group Aem2.", "The crystal lies 36 meV per atom above another structure of this formula, a measured one (COD 9012701) in space group P4/nmm."]}, "run_times": {"this_property": ["r²SCAN+rVV10 single point, 6 runs (4 atoms): from 7 s (49 k-points, cell with vacuum) to 10 s (245 k-points) on 4 vCPUs (AMD EPYC), summing to 49 s.", "r²SCAN+rVV10 relaxation in a fixed cell, 3 runs (4 atoms, 49 k-points, cell with vacuum): from 10 s (4 steps) to 11 s (5 steps) on 4 vCPUs (AMD EPYC), summing to 32 s.", "r²SCAN+rVV10 single point with band energies, 4 runs (4 atoms, cell with vacuum): from 8 s (49 k-points, bands at 26 k-points) to 16 s (49 k-points, bands at 69 k-points) on 4 vCPUs (AMD EPYC), summing to 46 s.", "HSE06 single point with band energies, 2 runs (4 atoms): 11 s (128 k-points, bands at 3 k-points) and 13 s (50 k-points, bands at 5 k-points) on 16 vCPUs (AMD EPYC).", "r²SCAN+rVV10+SOC single point with band energies (4 atoms, 32 k-points, bands at 15 k-points, cell with vacuum): 16 s on 4 vCPUs (AMD EPYC).", "r²SCAN+rVV10+SOC single point with band energies (4 atoms, 32 k-points, with a search for the band edges over many further k-points, cell with vacuum): 8 s on 16 vCPUs (AMD EPYC).", "Together these used 18 vCPU-minutes."]}}